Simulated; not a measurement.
{"material": "amorphous SiO₂/largely crystalline HfO₂ with an oxide layer of 75% Lu and 25% W", "family": "dipole layers between amorphous silica and largely crystalline hafnia", "design": {"dopant": "W", "codopant": "Lu", "share": 75}, "added_cations_1e14_per_cm2": {"Lu": 5.44, "W": 1.81}, "method": "Learned potentials made this structure. NEP89 quenched the two films, and PET-MAD relaxed them, and then, with every mass set to 25 u, melted the middle of the stack at 5000 K, held it at 3200 K for 4.5 ps, cooled it to 1400 K in 9 ps and then to 100 K, and relaxed it. r²SCAN at 500 eV (PAW, Γ point, dipole correction) then relaxed it for up to 12 steps, towards 0.12 eV/Å. Atoms tagged 0 stayed where the potentials put them, and those tagged 2 moved as one body. The undoped stacks' and crystalline oxides' values were calculated beforehand in the DFT code, with the same PAW files. A threshold shift is the vacuum step of a blank, which is the same stack with a layer of HfO₂, less this stack's.", "check_against_measurements": "This method missed its check: for six elements, differences between mean shifts were 0.32 V off, where 0.25 was allowed and predicting no change gives 0.44. That supports a large change's direction, and not its size. The other quantities are unchecked. No measured shift was compared for Lu. No measured shift was compared for W.", "limits": "There is no silicon channel, gate metal or fixed charge, and the layer was put at the interface by hand. The potentials have no explicit long-range electrostatics. PET-MAD's energies favour large dipoles more than r²SCAN's do, so it probably exaggerates differences between layers. The slab's free faces can set its gap. The melt's height is fixed by an assumed volume for each oxide, which the added thickness mostly repeats.", "note": "This is one small glass. Its step scatters from glass to glass by 0.6 to 1.2 V, depending on the layer, so only the mean of many is a prediction. A state's shares are as the DFT code divides it among the atoms, and another division would give other shares.", "zero_of_the_shifts": "The blank only adds HfO₂ to HfO₂, which should shift nothing, yet its vacuum step lies 0.26 ± 0.05 V from that of the stack with no layer, for an unknown cause. So the zero of these shifts is unsure by about that much, and those from the blank were mostly more negative than the measured ones. This layer's mean shift is negative from the blank and positive from the stack with no layer, so the calculation doesn't show which way it moves a threshold.", "threshold_shift_of_all_cells_V": {"mean": -0.104, "standard_error": 0.07, "cells": 127, "mean_from_the_stack_with_no_layer": 0.164}, "r2SCAN": {"vacuum_step_hafnia_less_silica_eV": -1.574, "slab_gap_eV": 3.173, "highest_filled_state_shares": {"O": 0.92, "Si": 0.03, "Hf": 0.0, "Lu": 0.04, "W": 0.0}, "lowest_empty_state_shares": {"O": 0.4, "Si": 0.01, "Hf": 0.04, "Lu": 0.01, "W": 0.55}, "threshold_shift_V": -0.811, "largest_force_left_eV_per_angstrom": 0.109, "dopants": {"Lu": {"effective_coordination_number": 5.56, "oxygen_bond_angstrom": 2.22, "share_of_its_oxygens_on_Si": 0.43, "share_of_its_oxygens_on_Hf": 0.57}, "W": {"effective_coordination_number": 5.09, "oxygen_bond_angstrom": 1.883, "share_of_its_oxygens_on_Si": 0.33, "share_of_its_oxygens_on_Hf": 0.42}}, "Si_O_Si_bridges": 40, "oxygens_on_one_Si": 15, "O_O_bonds": 0}, "structure_from_the_learned_potentials": {"cell_angstrom": [10.5, 10.5, 30.0], "elements": "O Si Si Si O O O Si O O O Si Si O Si O Si Si Si O Si O O Si O O O Si Si O O O O O Si O O Si O O Si O O O O Si O O Si O O O O Si O Si O O O Si Si O O Si O O O O O O O O Hf O O Hf O O O O Hf O O Hf Hf O Hf O O O Hf O Hf O O O O O Hf O Hf O O O Hf O O Hf O O Hf Hf O O Hf O O O O Hf Hf O O O O Hf O Hf O O Hf O O O Hf O O O Hf O Hf O O Hf Lu O O O O Lu O O O O O Lu O W W O Lu O Lu O O Lu O", "tags": "11100011111001000110111001011001110001011000001100101011000001110010000121212211121221122211111221212111221211112122221122111122221211222222112111111111111111111111111", "positions_angstrom": [[2.738, 5.816, 11.755], [3.467, 4.357, 11.638], [6.358, 7.404, 9.429], [1.159, 3.825, 6.237], [6.919, 7.622, 6.253], [6.469, 1.469, 6.474], [10.118, 4.003, 10.094], [9.553, 2.634, 10.838], [5.997, 8.698, 17.133], [7.925, 10.469, 11.508], [7.281, 5.418, 13.178], [8.874, 3.632, 6.563], [10.361, 4.846, 8.738], [1.703, 8.234, 12.242], [3.841, 4.795, 6.041], [1.033, 4.197, 7.824], [7.846, 0.888, 7.152], [7.353, 0.958, 10.306], [4.677, 9.918, 10.188], [4.77, 3.497, 5.642], [7.772, 0.848, 17.451], [9.879, 1.238, 10.034], [6.958, 1.283, 13.578], [8.081, 8.376, 7.137], [1.217, 0.791, 8.474], [10.201, 2.645, 12.282], [1.856, 8.238, 7.655], [4.376, 8.363, 14.635], [0.407, 0.061, 9.638], [8.982, 2.022, 6.856], [10.392, 9.069, 9.107], [9.531, 0.399, 13.763], [5.475, 8.49, 10.199], [9.344, 1.157, 17.372], [2.26, 1.358, 7.371], [3.602, 4.779, 7.64], [3.718, 9.927, 8.865], [8.043, 0.176, 13.146], [2.317, 4.683, 5.449], [7.877, 2.488, 10.712], [2.244, 9.772, 12.081], [7.567, 8.204, 8.696], [1.594, 2.268, 6.223], [10.159, 4.002, 5.611], [4.715, 6.122, 5.719], [6.066, 3.047, 6.525], [5.012, 4.75, 12.22], [5.726, 0.666, 10.261], [0.318, 7.854, 8.13], [0.245, 6.421, 8.904], [1.287, 10.401, 10.955], [8.157, 9.908, 6.596], [10.461, 5.89, 16.685], [4.162, 3.597, 8.583], [5.3, 9.685, 14.752], [6.382, 5.474, 11.923], [7.372, 3.883, 6.001], [3.384, 2.216, 8.184], [7.768, 0.681, 8.737], [3.17, 9.232, 7.488], [5.41, 7.195, 6.729], [3.884, 4.002, 10.102], [6.721, 6.258, 10.586], [2.494, 6.971, 12.887], [5.585, 6.609, 8.244], [2.811, 0.039, 6.595], [3.76, 9.908, 11.494], [9.612, 7.793, 7.01], [8.996, 4.578, 7.885], [4.389, 8.449, 6.797], [5.712, 3.369, 8.097], [2.168, 0.137, 13.424], [4.264, 0.069, 24.123], [9.917, 5.637, 21.223], [5.737, 0.07, 22.738], [3.233, 10.498, 20.4], [2.972, 8.827, 24.495], [8.257, 7.069, 22.543], [2.108, 10.444, 18.583], [10.129, 10.088, 19.683], [0.781, 8.635, 18.873], [8.26, 3.57, 22.544], [7.29, 7.168, 18.814], [4.265, 3.57, 24.125], [6.849, 5.323, 23.029], [1.834, 8.771, 20.773], [3.193, 7.113, 20.358], [5.732, 7.071, 22.735], [0.166, 1.819, 24.546], [0.165, 8.821, 24.548], [5.673, 1.803, 19.354], [2.021, 3.296, 15.268], [9.487, 3.93, 20.471], [4.124, 1.82, 20.623], [2.498, 5.285, 20.8], [3.011, 0.071, 22.537], [5.412, 8.819, 24.551], [0.853, 8.889, 16.841], [9.517, 3.57, 24.126], [7.333, 8.798, 20.812], [1.598, 5.324, 23.024], [4.971, 3.75, 19.24], [7.364, 10.467, 18.78], [1.107, 0.878, 15.847], [1.602, 1.822, 23.022], [0.481, 7.073, 22.733], [2.262, 7.293, 18.595], [6.852, 1.82, 23.031], [6.652, 2.023, 17.457], [6.889, 1.609, 20.874], [5.904, 8.688, 19.203], [8.496, 6.829, 20.503], [5.737, 3.571, 22.738], [8.53, 4.927, 19.017], [1.601, 8.822, 23.021], [0.486, 0.072, 22.732], [0.163, 5.321, 24.548], [5.41, 5.321, 24.551], [6.987, 5.443, 20.912], [2.774, 3.392, 20.19], [9.514, 7.071, 24.125], [8.263, 0.064, 22.545], [7.459, 0.099, 16.035], [3.816, 1.331, 16.272], [3.39, 5.115, 16.759], [8.45, 0.179, 20.519], [3.009, 3.572, 22.541], [9.519, 0.068, 24.124], [8.223, 5.323, 24.499], [8.226, 1.822, 24.5], [2.515, 10.307, 16.56], [2.969, 5.326, 24.494], [1.726, 1.624, 20.802], [9.31, 1.93, 20.163], [6.85, 8.82, 23.028], [3.005, 7.08, 22.539], [0.484, 3.573, 22.733], [2.973, 1.823, 24.494], [4.262, 7.072, 24.123], [5.413, 1.82, 24.551], [6.261, 5.282, 18.977], [4.887, 6.758, 19.268], [8.223, 8.82, 24.501], [8.758, 6.412, 17.325], [9.862, 10.196, 15.712], [9.788, 7.371, 19.005], [0.736, 3.615, 19.598], [4.418, 8.803, 20.656], [3.952, 7.715, 13.225], [5.749, 1.301, 15.24], [7.719, 9.171, 13.967], [1.904, 6.414, 14.25], [7.792, 6.801, 15.463], [4.969, 3.44, 15.437], [2.784, 3.194, 12.45], [0.494, 1.555, 18.885], [5.489, 7.255, 15.115], [7.054, 8.53, 15.629], [3.322, 3.351, 16.412], [8.642, 8.555, 16.687], [6.227, 5.272, 15.103], [2.666, 2.825, 18.106], [1.832, 6.692, 16.32], [6.915, 5.124, 17.078], [4.786, 0.028, 18.94], [1.287, 2.058, 13.479], [3.171, 8.54, 15.706]]}, "structure_after_r2SCAN": {"cell_angstrom": [10.5, 10.5, 30.0], "elements": "O Si Si Si O O O Si O O O Si Si O Si O Si Si Si O Si O O Si O O O Si Si O O O O O Si O O Si O O Si O O O O Si O O Si O O O O Si O Si O O O Si Si O O Si O O O O O O O O Hf O O Hf O O O O Hf O O Hf Hf O Hf O O O Hf O Hf O O O O O Hf O Hf O O O Hf O O Hf O O Hf Hf O O Hf O O O O Hf Hf O O O O Hf O Hf O O Hf O O O Hf O O O Hf O Hf O O Hf Lu O O O O Lu O O O O O Lu O W W O Lu O Lu O O Lu O", "tags": "11100011111001000110111001011001110001011000001100101011000001110010000121212211121221122211111221212111221211112122221122111122221211222222112111111111111111111111111", "positions_angstrom": [[2.648, 5.601, 11.508], [3.461, 4.197, 11.6], [6.352, 7.404, 9.424], [1.159, 3.825, 6.237], [6.919, 7.622, 6.253], [6.469, 1.469, 6.474], [10.094, 4.029, 10.097], [9.511, 2.671, 10.822], [6.129, 8.45, 16.687], [8.032, 10.328, 11.254], [7.436, 4.962, 12.86], [8.874, 3.632, 6.563], [10.361, 4.846, 8.738], [1.726, 8.099, 11.831], [3.841, 4.795, 6.041], [1.033, 4.197, 7.824], [7.846, 0.888, 7.152], [7.339, 0.948, 10.268], [4.681, 9.919, 10.18], [4.77, 3.497, 5.642], [7.846, 0.694, 17.017], [9.907, 1.298, 10.019], [7.174, 1.144, 13.282], [8.081, 8.376, 7.137], [1.217, 0.791, 8.474], [10.113, 2.707, 12.284], [1.856, 8.238, 7.655], [4.516, 8.11, 14.218], [0.398, 0.081, 9.651], [8.982, 2.022, 6.856], [10.392, 9.069, 9.107], [9.749, 0.275, 13.412], [5.477, 8.495, 10.198], [9.393, 1.045, 16.938], [2.26, 1.358, 7.371], [3.602, 4.779, 7.64], [3.718, 9.927, 8.865], [8.235, 0.015, 12.864], [2.317, 4.683, 5.449], [7.843, 2.474, 10.691], [2.238, 9.63, 12.003], [7.567, 8.204, 8.696], [1.594, 2.268, 6.223], [10.159, 4.002, 5.611], [4.715, 6.122, 5.719], [6.066, 3.047, 6.525], [4.964, 4.712, 12.251], [5.717, 0.67, 10.282], [0.318, 7.854, 8.13], [0.245, 6.421, 8.904], [1.24, 10.486, 11.048], [8.157, 9.908, 6.596], [10.615, 5.618, 16.287], [4.162, 3.597, 8.583], [5.463, 9.427, 14.281], [6.39, 5.244, 11.76], [7.372, 3.883, 6.001], [3.384, 2.216, 8.184], [7.768, 0.681, 8.737], [3.17, 9.232, 7.488], [5.41, 7.195, 6.729], [4.029, 3.89, 10.119], [6.668, 6.211, 10.539], [2.459, 6.832, 12.548], [5.585, 6.609, 8.244], [2.811, 0.039, 6.595], [3.74, 9.947, 11.48], [9.612, 7.793, 7.01], [8.996, 4.578, 7.885], [4.389, 8.449, 6.797], [5.712, 3.369, 8.097], [2.168, -0.269, 13.518], [4.508, -0.077, 23.628], [10.141, 5.471, 20.765], [5.981, -0.076, 22.243], [3.401, 10.352, 19.867], [3.216, 8.68, 24.0], [8.501, 6.922, 22.048], [2.321, 10.248, 17.994], [10.333, 9.962, 19.119], [0.983, 8.5, 18.368], [8.504, 3.423, 22.05], [7.466, 6.992, 18.371], [4.508, 3.424, 23.63], [7.092, 5.176, 22.534], [2.024, 8.63, 20.27], [3.373, 6.963, 19.874], [5.976, 6.924, 22.24], [0.409, 1.673, 24.051], [0.409, 8.675, 24.053], [5.83, 1.676, 18.943], [2.039, 3.16, 14.945], [9.784, 3.769, 19.968], [4.323, 1.653, 20.206], [2.682, 5.139, 20.341], [3.255, -0.076, 22.042], [5.656, 8.672, 24.056], [0.977, 8.683, 16.308], [9.76, 3.423, 23.631], [7.55, 8.652, 20.343], [1.842, 5.178, 22.529], [5.113, 3.629, 18.866], [7.522, 10.295, 18.34], [1.06, 0.829, 15.619], [1.846, 1.675, 22.527], [0.724, 6.927, 22.238], [2.413, 7.093, 18.128], [7.096, 1.674, 22.536], [6.7, 1.838, 16.988], [7.13, 1.487, 20.383], [6.096, 8.535, 18.771], [8.726, 6.66, 20.024], [5.98, 3.424, 22.243], [8.744, 4.781, 18.589], [1.845, 8.676, 22.526], [0.729, -0.075, 22.237], [0.407, 5.175, 24.053], [5.654, 5.175, 24.056], [7.184, 5.304, 20.452], [2.998, 3.247, 19.733], [9.758, 6.924, 23.63], [8.506, -0.082, 22.05], [7.555, -0.132, 15.647], [3.843, 1.129, 15.697], [3.632, 4.935, 16.223], [8.684, 0.052, 20.017], [3.253, 3.426, 22.046], [9.763, -0.079, 23.629], [8.467, 5.176, 24.004], [8.469, 1.676, 24.005], [2.555, 10.108, 15.85], [3.213, 5.18, 24.0], [1.932, 1.461, 20.273], [9.563, 1.784, 19.666], [7.094, 8.674, 22.533], [3.249, 6.933, 22.044], [0.728, 3.426, 22.238], [3.217, 1.677, 23.999], [4.505, 6.926, 23.628], [5.657, 1.674, 24.056], [6.426, 5.141, 18.57], [5.054, 6.605, 18.804], [8.467, 8.673, 24.006], [8.928, 6.198, 16.886], [9.913, 9.985, 15.372], [9.987, 7.234, 18.531], [0.999, 3.472, 19.039], [4.599, 8.654, 20.181], [3.945, 7.525, 12.837], [5.85, 1.06, 14.84], [7.972, 9.001, 13.614], [1.821, 6.349, 13.902], [7.934, 6.565, 15.038], [5.104, 3.171, 14.965], [2.766, 2.979, 12.318], [0.722, 1.406, 18.25], [5.67, 7.01, 14.581], [7.192, 8.283, 15.208], [3.462, 3.156, 15.943], [8.761, 8.326, 16.29], [6.349, 4.985, 14.756], [2.963, 2.625, 17.652], [1.978, 6.461, 15.962], [7.086, 4.89, 16.698], [4.988, -0.104, 18.497], [1.161, 1.832, 13.33], [3.393, 8.255, 15.364]]}, "run_times": ["melt and quench of 2 cells with the learned potential PET-MAD, 64 runs (167 atoms): 3,317 to 6,830 s each on 4 vCPUs (AMD EPYC).", "r²SCAN relaxation, 128 runs (167 atoms): 148 to 882 s each on 16 vCPUs (AMD EPYC, Intel Xeon).", "HSE06 single point, 4 runs (167 atoms): 535 to 853 s each on 16 vCPUs (AMD EPYC, Intel Xeon)."]}